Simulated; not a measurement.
{"title": "Selective deposition: binding and first reactions of Hf(NEtMe)₄ [tetrakis(ethylmethylamido)hafnium] on methylated amorphous SiO₂ (a model of SiOCH), with 2.8 Si–CH₃ and 1.4 OH per nm²", "notation": "A star marks what is bound to the surface. NEtMe is ethylmethylamido.", "series": [{"series": "Selective deposition: Hf(NEtMe)₄ [tetrakis(ethylmethylamido)hafnium] on each surface", "what_changes": "the surface"}, {"series": "Selective deposition: each precursor on methylated amorphous SiO₂ (a model of SiOCH), with 2.8 Si–CH₃ and 1.4 OH per nm²", "what_changes": "the precursor"}], "method": {"slab": "The slab was cut from a glass that the learned potential PET-MAD-S 1.6 quenched from the melt, and that r²SCAN+rVV10 relaxed to zero stress. Its lower part is held, and the cut bonds there are capped with H or OH. That potential chose which silanols to condense, and CH₃ then took the place of four of the six OH that were left. One OH lies in the open, and the other is sheltered, on a Si that also bears a CH₃. r²SCAN+rVV10 relaxed that, and found none of a learned potential's annealed forms lower. For this record DFT relaxed all but the 34 held atoms of the slab's 109 (Si₂₉C₄H₂₀O₅₆), in a periodic cell of 12.05 by 12.04 Å at 91° (1.45 nm²) that is 35 Å high.", "dft": "Plane-wave PAW DFT, with a cutoff of 540 eV (around which the plane waves fade out), the Γ point alone, Gaussian smearing of 0.01 eV and a dipole correction. Each gas is one molecule in a box, at the same cutoff. Structures were converged on r²SCAN+rVV10's own forces, to 0.03 eV/Å unless a doubt says otherwise, by our optimiser, in which a learned potential only chooses the next point. Each energy is then a single point with a search for lower electronic states, magnetic ones included. The values in HSE06-D3(BJ), optB88-vdW, rev-vdW-DF2 and ωB97M-V are such single points on r²SCAN+rVV10's structures, and not those methods' own minima or saddles.", "search_for_poses": "Poses of the whole molecule were proposed by the learned potential PET-MAD-S 1.6.0 and another learned potential, from 240 starts and by brief heating. DFT relaxed 7 of the lowest. The bound state is the lowest that stayed whole, of those and of the reactions' own starts, and a lower one may exist.", "search_for_reactions": "The sorts of reaction were chosen by rule, from the molecule's groups and the face's sites. Each was searched with the potential PET-MAD (PET-MAD-S 1.6, learned from r²SCAN without spin), with D3(BJ) added, from many docked starts at a few sites of each kind and from the lowest poses, by climbing from half-made bonds and by driving them. A second search with a learned potential proposed further paths. DFT followed the likeliest paths of the likeliest sorts, going by their tops and by how firmly their products are held. A product is its own path's, and a lower one may lie at another site. No barrier was searched for between the gas, the bound state and a path's own start. A lower path, or another reaction altogether, may exist.", "warnings": "The optimiser's points go through the program's interface for dynamics, which can warn of a trajectory's energy whenever the search jumps to an unrelated structure. A real change of electronic state at a given structure shows against its single point, and is then listed as a doubt.", "states": "All of these are r²SCAN+rVV10's, unless a key names another method. An atom's number is its place in the cell, and a bonded neighbour is any atom within about 1.3 times the sum of the covalent radii, which at a saddle can be a mere contact. Energies count from the surface before the step, with any arriving gas far away. An imaginary wavenumber is from DFT's curvature along a direction that the optimiser's model gave, so its size is a lower limit. A slab's gap and edges are those of the whole thin slab at its k-points, surface states and underside included, so they aren't the material's own. Where a molecule has no bound empty level, its LUMO is a state of its box. The dipole is the whole cell's, and is positive where its positive end is on top. Positions are those of the molecule and the atoms that hold it, with the vacuum along +z."}, "known_errors": ["This method's transition states missed our check against measurements: r²SCAN+rVV10 put 18 of 19, mostly of small molecules on silicon and metals, lower against the gas than experiments do, and was off by 0.38 eV on average (76% of their mean size, or 3.7 decades in a rate at 250 °C), and rev-vdW-DF2 by 0.30 eV (59%). A second check judged r²SCAN+rVV10's mean errors by pass marks that we fixed beforehand. Its measurements are mostly of small molecules, and its desorptions mostly of weakly bound ones, near 200 K. The 55 free-energy barriers to desorption from metals were 22% off, mostly too high, which passes, but is no better than guessing one value for all (rev-vdW-DF2 was 30% off, mostly too low, and misses). Without Au and Ag r²SCAN+rVV10's error is 32%, which would miss. The 31 on bare oxides and graphite were 18% off, which passes (rev-vdW-DF2 was 29% off, and misses). The 20 prefactors of desorption were 1.5 decades off, mostly too high, which only just passes, but is no better than guessing one value for all. The 16 free-energy barriers to a first reaction on metals were 26% off, mostly too low, which misses (rev-vdW-DF2 was 26% off, mostly too low, and misses). The 14 free-energy barriers to a layer's decomposition on metals were 51% off, mostly too high, which misses, and is no better than guessing one value for all (rev-vdW-DF2 was 50% off, and misses). The worst was four times too high, in a perfect layer that left its fragments no free site, and 3 more layers gave no value. The 10 chances that a precursor reacts at a collision were 4.2 decades off, too high in 8, which misses, and is no better than guessing one value for all (rev-vdW-DF2 was 4.0 decades off, too high in 8, and misses). About half of those references are our estimates from the dose that saturates a face, whereas the calculation is for its best site. The 12 chances that H₂ or CH₄ reacts at a collision with a metal were 1.6 decades off, too high in 12, which passes (rev-vdW-DF2 was 1.0 decades off, too high in 10, and passes). The 43 full layers' densities were 27% off, which misses. On metals the outcome was right for 42 of 43 molecules that react on heating, and 18 of 27 that leave whole, which misses. Another 5 of its slowest cases hadn't ended. No rate was checked for a precursor of Mo, Ru or Hf, on a native oxide, or for any precursor on a layer.", "In r²SCAN+rVV10, 39 bound states moved by 0.02 eV on average (1% of the binding), and by 0.2 eV at most. The tops of 34 fastest reactions moved by 0.11 eV (11% of the barrier): four were lower by 0.1 to 0.5 eV, and three were higher, the worst by 0.8 and 1.2 eV. Once a slower reaction's top fell by 0.5 eV, which made it the fastest. Both searches share their potentials and their rules for sites, so they can miss the same path.", "Outside the rates, energies are electronic ones, extrapolated to no smearing, with no zero-point, thermal or entropy terms and no spin–orbit coupling. They hold for this slab and coverage, and the slab's size wasn't varied for this case.", "The face is one ideal slab, without steps, defects or impurities other than any that its description names, and it carries one such molecule in each cell.", "These are calculated steps on ideal slabs, and no forecast of whether or where a film grows, even where the methods agree. A rule that we built on such steps called 22 of 50 published cases of selective deposition rightly (44%), where always saying “no selectivity” gets 25.", "The SiOCH slab may not be in its lowest form. "], "doubts": ["This is one patch of 1.5 nm² of one glass, whose sites differ from each other and from other patches'. It has strained small rings, and hollows about 5 Å deep. Its methyls are all on top, where a real low-k film also has them inside, and often pores."], "binding": {"value": {"quantity": "adsorption energy, which is negative where it binds. With its sign turned it's the barrier to desorption, if none lies in the way of adsorption", "eV": {"r²SCAN+rVV10": -1.09, "HSE06-D3(BJ)": -1.19, "optB88-vdW": -1.39, "rev-vdW-DF2": -0.99, "ωB97M-V": -1.12}, "agreement": "The slab's 5 methods with dispersion agree on the sign, and span 0.40 eV, or 37% of r²SCAN+rVV10's value."}, "relaxed_poses_above_the_lowest_in_r²SCAN+rVV10_eV": "0.00 (it reacted), 0.21 (it reacted), 0.26 (it reacted), 1.37, 1.41, 1.44, 1.55. These are the relaxations' own energies, before any search for a lower magnetic state.", "held_by": "1 hydrogen bond between its N and the face's H", "shortest_distances_Å": {"its N to the face's H": 1.63}, "its_most_stretched_bond": "Hf–N, by 4%", "states": {"the surface alone": {"bonded_neighbours_Å": {"H107": "O106 0.96"}, "bader_charges_e": {"H107": 0.61}, "gap_eV": {"r²SCAN+rVV10": 6.29, "HSE06-D3(BJ)": 7.33}, "band_edges_from_the_vacuum_eV": {"r²SCAN+rVV10": {"highest_filled": -7.73, "lowest_empty": -1.43}, "HSE06-D3(BJ)": {"highest_filled": -8.57, "lowest_empty": -1.24}}, "dipole_e_Å": -0.13}, "the free molecule": {"bonded_neighbours_Å": {"Hf110": "N125 2.03, N113 2.04, N149 2.05, N137 2.05", "N113": "C114 1.45, C112 1.45, Hf110 2.04"}, "bader_charges_e": {"Hf110": 2.41, "N113": -1.27}, "homo_lumo_gap_eV": {"r²SCAN+rVV10": 4.32, "HSE06-D3(BJ)": 4.78}}, "the bound molecule": {"bonded_neighbours_Å": {"H107": "O106 1.02", "Hf110": "N149 2.02, N125 2.02, N137 2.04, N113 2.13, C150 2.85, C126 2.85", "N113": "C114 1.46, C112 1.47, Hf110 2.13"}, "bader_charges_e": {"H107": 0.63, "Hf110": 2.4, "N113": -1.27, "sum over the atoms from the gas": 0.1}, "gap_eV": {"r²SCAN+rVV10": 3.74, "HSE06-D3(BJ)": 4.53}, "dipole_e_Å": 0.26}}, "vibrations": {"method": "r²SCAN+rVV10, harmonic, with imaginary wavenumbers written as negative", "moving_atoms": "C12H33HfN4", "zero_point_energy_less_the_reactants_eV": 0.05, "wavenumbers_per_cm": [3105, 3101, 3100, 3099, 3099, 3094, 3090, 3085, 3083, 3070, 3035, 3029, 3026, 3019, 3019, 3014, 3013, 3010, 3000, 2987, 2980, 2972, 2950, 2948, 2934, 2932, 2929, 2924, 2920, 2918, 2915, 2910, 2506, 1517, 1510, 1507, 1503, 1502, 1501, 1497, 1495, 1487, 1486, 1485, 1483, 1482, 1477, 1477, 1475, 1474, 1471, 1458, 1454, 1448, 1445, 1444, 1437, 1399, 1397, 1387, 1387, 1378, 1374, 1373, 1368, 1338, 1333, 1293, 1289, 1260, 1245, 1235, 1219, 1181, 1162, 1161, 1160, 1148, 1141, 1137, 1126, 1115, 1113, 1112, 1105, 1100, 1090, 1082, 1070, 1067, 1047, 1037, 989, 981, 978, 903, 897, 891, 866, 806, 801, 795, 790, 581, 561, 529, 525, 437, 415, 399, 394, 333, 318, 309, 301, 287, 275, 274, 270, 255, 249, 237, 233, 229, 208, 205, 202, 169, 165, 151, 148, 137, 135, 129, 119, 108, 95, 91, 83, 70, 66, 55, 53, 43, 39, 38, 36, 28, 19, 11]}, "positions_Å": "O106 11.25 1.10 15.81; H107 11.55 0.56 16.62; Hf110 13.75 1.08 18.38; C111 9.63 -0.59 18.12; C112 10.95 -0.28 18.82; N113 12.12 -0.21 17.94; C114 12.41 -1.51 17.33; H115 9.36 0.19 17.41; H116 9.68 -1.54 17.58; H117 8.83 -0.68 18.86; H118 11.12 -1.05 19.60; H119 10.86 0.67 19.35; H120 13.43 -1.54 16.93; H121 12.33 -2.32 18.07; H122 11.73 -1.76 16.51; C123 12.87 2.61 22.29; C124 13.79 2.80 21.09; N125 13.22 2.37 19.83; C126 12.07 3.14 19.41; H127 12.55 1.57 22.38; H128 11.97 3.23 22.21; H129 13.38 2.89 23.22; H130 14.08 3.86 21.03; H131 14.72 2.23 21.25; H132 11.18 2.98 20.03; H133 11.78 2.87 18.38; H134 12.28 4.22 19.40; C135 14.10 -1.10 20.69; C136 15.44 -0.96 19.99; N137 15.41 0.04 18.93; C138 16.72 0.14 18.29; H139 13.33 -1.45 20.00; H140 13.78 -0.15 21.12; H141 14.17 -1.83 21.50; H142 16.22 -0.69 20.73; H143 15.75 -1.93 19.57; H144 16.70 0.87 17.48; H145 17.02 -0.82 17.85; H146 17.49 0.44 19.01; C147 15.22 4.28 17.76; C148 15.06 3.41 16.52; N149 14.45 2.13 16.80; C150 14.45 1.30 15.61; H151 15.70 5.22 17.50; H152 15.83 3.77 18.51; H153 14.25 4.50 18.21; H154 16.05 3.24 16.07; H155 14.48 3.95 15.75; H156 15.46 1.18 15.20; H157 13.79 1.70 14.83; H158 14.08 0.28 15.84"}, "reactions": [{"sort": "exchange of its NEtMe with the face's O–H", "equation": "O–H* + Hf(NEtMe)₄ → O–Hf(NEtMe)₃* + HNEtMe", "reacting_bonds": {"where_the_path's_search_began": "at an OH bonded to one Si, with that group's own hydrogen, from a start that also touches an OH bonded to one Si", "bonds_to_form": ["H107–N125", "Hf110–O106"], "bonds_to_break": ["O106–H107"], "pairs_that_the_search_drew_together": ["Hf110–O108"], "bonds_free_to_break_or_stay": ["Hf110–N125"]}, "outcome": "No barrier was found along this path. DFT followed it downhill to the reacted state. It starts 0.29 eV below the reactants apart, with the gas's nearest atom 2.5 Å from one of the surface's. The product has a lower form, which DFT relaxed from another start, and the way to it wasn't calculated.", "values": [{"quantity": "reaction energy with all the products on the surface, from the reactants apart", "eV": {"r²SCAN+rVV10": -2.46, "HSE06-D3(BJ)": -2.59, "optB88-vdW": -2.77, "rev-vdW-DF2": -2.27, "ωB97M-V": -2.63}, "agreement": "The slab's 5 methods with dispersion agree on the sign, and span 0.50 eV, or 20% of r²SCAN+rVV10's value."}, {"quantity": "reaction energy with the by-product in the gas, from the reactants apart", "eV": {"r²SCAN+rVV10": -1.43, "HSE06-D3(BJ)": -1.59, "optB88-vdW": -1.6, "rev-vdW-DF2": -1.34, "ωB97M-V": -1.5}, "agreement": "The slab's 5 methods with dispersion agree on the sign, and span 0.26 eV, or 18% of r²SCAN+rVV10's value."}, {"quantity": "the same, with the product in its settled form", "eV": {"r²SCAN+rVV10": -1.77, "HSE06-D3(BJ)": -1.94, "optB88-vdW": -1.98, "rev-vdW-DF2": -1.68, "ωB97M-V": -1.86}, "agreement": "The slab's 5 methods with dispersion agree on the sign, and span 0.30 eV, or 17% of r²SCAN+rVV10's value."}, {"quantity": "desorption energy of the by-product, which includes the surface's relaxation afterwards, with no barrier searched for", "eV": {"r²SCAN+rVV10": 1.04, "HSE06-D3(BJ)": 1.0, "optB88-vdW": 1.17, "rev-vdW-DF2": 0.93, "ωB97M-V": 1.13}, "agreement": "The slab's 5 methods with dispersion agree on the sign, and span 0.24 eV, or 23% of r²SCAN+rVV10's value."}], "states": [{"state": "the path's start", "is": "no minimum, but the point from which DFT's free relaxation began, as the potential's search placed it", "energy_eV": -0.29, "lengths_Å": {"H107–N125": 3.75, "Hf110–O106": 4.79, "O106–H107": 0.96, "Hf110–O108": 7.49, "Hf110–N125": 2.05}}, {"state": "the path's end", "is": "a minimum", "energy_eV": -2.46, "lengths_Å": {"H107–N125": 1.02, "Hf110–O106": 2.02, "O106–H107": 2.96, "Hf110–O108": 5.47, "Hf110–N125": 2.53}, "bonded_neighbours_Å": {"O106": "Si71 1.58, Hf110 2.02", "H107": "N125 1.02", "O108": "H109 0.97, Si72 1.64", "Hf110": "O106 2.02, N137 2.03, N149 2.05, N113 2.05, N125 2.53", "N125": "H107 1.02, C126 1.47, C124 1.48, Hf110 2.53"}, "bader_charges_e": {"O106": -1.55, "H107": 0.36, "O108": -1.46, "Hf110": 2.5, "N125": -1.09}, "gap_eV": {"r²SCAN+rVV10": 2.92, "HSE06-D3(BJ)": 3.75}, "dipole_e_Å": 0.0}, {"state": "the surface after the step", "is": "a minimum", "lengths_Å": {"Hf110–O106": 1.99, "Hf110–O108": 5.44}, "bonded_neighbours_Å": {"O106": "Si71 1.60, Hf110 1.99", "O108": "H109 0.97, Si72 1.64", "Hf110": "O106 1.99, N137 2.02, N149 2.02, N113 2.03, C150 2.86, C138 2.87"}, "bader_charges_e": {"O106": -1.54, "O108": -1.46, "Hf110": 2.46}, "gap_eV": {"r²SCAN+rVV10": 3.5, "HSE06-D3(BJ)": 4.31}, "band_edges_from_the_vacuum_eV": {"r²SCAN+rVV10": {"highest_filled": -4.59, "lowest_empty": -1.09}, "HSE06-D3(BJ)": {"highest_filled": -5.21, "lowest_empty": -0.89}}, "dipole_e_Å": 0.15}, {"state": "the leaving gas", "is": "a molecule of C₃H₉N", "lengths_Å": {"H107–N125": 1.01}, "bonded_neighbours_Å": {"H107": "N125 1.01", "N125": "H107 1.01, C126 1.45, C124 1.45"}, "bader_charges_e": {"H107": 0.33, "N125": -1.03}, "homo_lumo_gap_eV": {"r²SCAN+rVV10": 5.16, "HSE06-D3(BJ)": 5.61}}, {"state": "the settled product", "bonded_neighbours_Å": {"O106": "Si71 1.59, Hf110 1.99", "O108": "H109 0.97, Si72 1.64", "Hf110": "O106 1.99, N149 2.02, N137 2.02, N113 2.03, C150 2.82"}, "bader_charges_e": {"O106": -1.55, "O108": -1.46, "Hf110": 2.46}, "gap_eV": {"r²SCAN+rVV10": 3.61, "HSE06-D3(BJ)": 4.43}, "dipole_e_Å": 0.07}], "positions_Å": {"the surface after the step": "Si71 10.34 0.73 14.54; Si72 8.50 5.79 14.60; O106 11.28 0.84 15.82; O108 9.13 4.28 14.69; H109 9.21 3.88 13.82; Hf110 11.47 0.45 17.76; C111 10.85 -3.35 18.53; C112 10.41 -2.26 17.56; N113 10.10 -0.98 18.19; C114 8.91 -0.99 19.02; H115 11.74 -3.03 19.08; H116 10.07 -3.60 19.24; H117 11.11 -4.26 17.97; H118 9.54 -2.61 16.98; H119 11.21 -2.10 16.82; H120 8.69 0.02 19.37; H121 8.04 -1.35 18.46; H122 9.01 -1.63 19.91; C135 12.06 4.12 19.80; C136 11.54 2.71 20.04; N137 10.99 2.06 18.87; C138 9.77 2.67 18.37; H139 11.26 4.81 19.50; H140 12.81 4.12 19.00; H141 12.51 4.52 20.70; H142 12.36 2.10 20.41; H143 10.78 2.74 20.84; H144 9.36 2.09 17.54; H145 9.91 3.69 17.99; H146 8.98 2.71 19.15; C147 14.98 -2.02 17.90; C148 14.54 -0.57 17.70; N149 13.28 -0.24 18.35; C150 13.27 -0.48 19.78; H151 15.86 -2.22 17.29; H152 14.19 -2.71 17.61; H153 15.25 -2.21 18.94; H154 14.44 -0.37 16.63; H155 15.34 0.10 18.07; H156 14.04 0.12 20.30; H157 13.42 -1.53 20.04; H158 12.30 -0.19 20.21"}}], "rates": {"about": "Rates are by transition-state theory, from each named method's energies on r²SCAN+rVV10's structures, with a value for each temperature. The spread is the range of the methods' logarithms. rev-vdW-DF2 and optB88-vdW are close kin, so their agreement shows little. Gases are ideal, with their translation, rigid rotation, symmetry number and spin. Calculated vibrations are r²SCAN+rVV10's harmonic ones, of the whole molecule and of the surface's light atoms that it engages. A small imaginary one counts as real, and any under 50 cm⁻¹ is raised to that. Every site is taken to cover 0.2 nm², to match the calculated one, to ignore its neighbours and to trap each molecule that strikes it while it's empty. Desorption follows from that by detailed balance. “At once” marks a constant over kT/h, about 10¹³ s⁻¹, where this theory fails and no spread is given. A reaction's rate is how fast an unreacted site is converted for good, if that were its only reaction. A product can fall back until its by-product leaves, or until a further step uses it up, which is assumed to take a second. Only the time that a site spends unreacted is counted, so a rate can exceed that step's. A reaction with no barrier, whose product lies below the bound molecule, is taken straight from the gas, with no wait as that molecule, so its rate is an upper limit. The rate includes the wait for a molecule, so it can't exceed the collisions, and methods that all reach that limit may still differ on the barrier. Tunnelling, other conformers and a weakly bound molecule's free gliding are left out, so the spread isn't the whole error. These are single steps on an ideal face, and not rates of growth.", "celsius": [150, 250, 350, 450], "gas_pressure_Pa": 10, "log10_collisions_with_a_site_per_second": [4.1, 4.1, 4.0, 4.0], "the_whole_molecule": {"vibrations": "calculated", "entropy_of_adsorption_J_per_mol_K_at_250_C_and_1_bar": -240, "desorption": {"log10_prefactor_per_second_at_250_C": 20.4, "arrhenius_activation_energy_eV_at_250_C": {"r²SCAN+rVV10": 1.0, "rev-vdW-DF2": 0.9, "optB88-vdW": 1.3, "HSE06-D3(BJ)": 1.1, "ωB97M-V": 1.03}, "log10_rate_constant_per_second": {"r²SCAN+rVV10": [8.4, 10.7, 12.3, "at once"], "rev-vdW-DF2": [9.6, 11.7, 13.1, "at once"], "optB88-vdW": [4.8, 7.8, 9.8, 11.3], "HSE06-D3(BJ)": [7.3, 9.8, 11.5, 12.7], "ωB97M-V": [8.1, 10.5, 12.0, 13.2], "spread": [4.8, 3.9, 3.3, null]}}, "log10_share_of_sites_taken_if_it_did_not_react": {"r²SCAN+rVV10": [-4.3, -6.7, -8.2, -9.4], "rev-vdW-DF2": [-5.5, -7.6, -9.0, -10.1], "optB88-vdW": [-0.8, -3.8, -5.8, -7.3], "HSE06-D3(BJ)": [-3.2, -5.8, -7.5, -8.7], "ωB97M-V": [-4.0, -6.4, -8.0, -9.2], "spread": [4.7, 3.8, 3.2, 2.8]}}, "reactions": [{"equation": "O–H* + Hf(NEtMe)₄ → O–Hf(NEtMe)₃* + HNEtMe", "note": "No barrier was found on the path to its product, so its rate is an upper limit.", "vibrations": "calculated", "desorption_of_its_by_product": {"log10_prefactor_per_second_at_250_C": 17.5, "arrhenius_activation_energy_eV_at_250_C": {"r²SCAN+rVV10": 0.92, "rev-vdW-DF2": 0.81, "optB88-vdW": 1.05, "HSE06-D3(BJ)": 0.88, "ωB97M-V": 1.01}, "log10_rate_constant_per_second": {"r²SCAN+rVV10": [6.6, 8.7, 10.1, 11.1], "rev-vdW-DF2": [7.9, 9.8, 11.0, 11.9], "optB88-vdW": [5.0, 7.4, 9.0, 10.2], "HSE06-D3(BJ)": [7.0, 9.0, 10.4, 11.3], "ωB97M-V": [5.5, 7.8, 9.4, 10.5], "spread": [2.9, 2.4, 2.0, 1.7]}}, "log10_chance_that_a_colliding_molecule_reacts_before_it_leaves": {"r²SCAN+rVV10": [0.0, 0.0, 0.0, 0.0], "rev-vdW-DF2": [0.0, 0.0, 0.0, 0.0], "optB88-vdW": [0.0, 0.0, 0.0, 0.0], "HSE06-D3(BJ)": [0.0, 0.0, 0.0, 0.0], "ωB97M-V": [0.0, 0.0, 0.0, 0.0], "spread": [0.0, 0.0, 0.0, 0.0]}, "log10_rate_per_site_per_second": {"r²SCAN+rVV10": [4.1, 4.1, 4.0, 4.0], "rev-vdW-DF2": [4.1, 4.1, 4.0, 4.0], "optB88-vdW": [4.1, 4.1, 4.0, 4.0], "HSE06-D3(BJ)": [4.1, 4.1, 4.0, 4.0], "ωB97M-V": [4.1, 4.1, 4.0, 4.0], "spread": [0.0, 0.0, 0.0, 0.0]}}]}, "run_times": ["placing of the adsorbate's starts, by geometry alone: 10 s on 4 vCPUs (AMD EPYC).", "relaxations with a learned potential, and not DFT, 2 runs (158 atoms): 2 to 70 s each on one shared H100.", "anneals by molecular dynamics, and relaxations with a learned potential, and not DFT, 2 runs (145 to 158 atoms): 38 to 44 s each on one shared H100.", "search for poses with the learned potential PET-MAD-S 1.6.0 and D3 (158 atoms): 3,463 s on 16 vCPUs (AMD EPYC).", "r²SCAN+rVV10 relaxation, with the learned potential PET-MAD choosing the steps, 13 runs (109 to 158 atoms): 38 to 450 s each on 16 vCPUs (AMD EPYC, Intel Xeon).", "r²SCAN+rVV10 single point, with a search for lower electronic states, 9 runs (109 to 158 atoms): 52 to 179 s each on 16 vCPUs (AMD EPYC, Intel Xeon).", "r²SCAN+rVV10 relaxation of a molecule in the DFT code, with the learned potential PET-MAD choosing the steps (49 atoms): 53 s on 16 vCPUs (AMD EPYC).", "r²SCAN+rVV10 single point of a molecule in the DFT code, with a search for lower electronic states (49 atoms): 85 s on 16 vCPUs (AMD EPYC).", "search for the step's paths with the learned potential PET-MAD and D3(BJ) (158 atoms): 6,773 s on 16 vCPUs (Intel Xeon).", "first guesses at the step's saddles with the learned potential PET-MAD and D3(BJ) (158 atoms): 1,145 s on 16 vCPUs (AMD EPYC).", "searches for saddles and their ends with a learned potential, and not DFT, 3 runs (158 atoms): 19 to 245 s each on one shared H100.", "turning groups about their bonds, with no energies: 5 s on 4 vCPUs (AMD EPYC).", "checks of the proposed structures with the learned potential PET-MAD and D3(BJ) (158 atoms): 598 s on 8 vCPUs (AMD EPYC).", "r²SCAN+rVV10 search for saddles and their ends in the DFT code, with the learned potential PET-MAD choosing the steps (158 atoms): 3,405 s on 16 vCPUs (AMD EPYC).", "r²SCAN+rVV10 relaxation of a molecule in the DFT code, with the learned potential PET-MAD choosing the steps (13 atoms): 38 s on 8 vCPUs (AMD EPYC).", "r²SCAN+rVV10 single point of a molecule in the DFT code, with a search for lower electronic states (13 atoms): 47 s on 8 vCPUs (AMD EPYC).", "rev-vdW-DF2 single point, with a search for lower electronic states, 4 runs (109 to 158 atoms): 49 to 86 s each on 16 vCPUs (AMD EPYC, Intel Xeon).", "optB88-vdW single point, with a search for lower electronic states, 4 runs (109 to 158 atoms): 37 to 100 s each on 16 vCPUs (AMD EPYC, Intel Xeon).", "HSE06-D3(BJ) single point, with a search for lower electronic states, 3 runs (109 to 158 atoms): 14 to 17 s each on one H200.", "ωB97M-V single point, with a search for lower electronic states, 3 runs (109 to 158 atoms): 30 to 50 s each on one H200.", "rev-vdW-DF2 single point of a molecule in the DFT code, with a search for lower electronic states (49 atoms): 31 s on 16 vCPUs (AMD EPYC).", "optB88-vdW single point of a molecule in the DFT code, with a search for lower electronic states (49 atoms): 30 s on 16 vCPUs (AMD EPYC).", "HSE06-D3(BJ) single point of a molecule in the DFT code, with a search for lower electronic states (49 atoms): 14 s on one H200.", "ωB97M-V single point of a molecule in the DFT code, with a search for lower electronic states (49 atoms): 20 s on one H200.", "rev-vdW-DF2 single point of a molecule in the DFT code, with a search for lower electronic states (13 atoms): 33 s on 8 vCPUs (AMD EPYC).", "optB88-vdW single point of a molecule in the DFT code, with a search for lower electronic states (13 atoms): 31 s on 8 vCPUs (AMD EPYC).", "HSE06-D3(BJ) single point of a molecule in the DFT code, with a search for lower electronic states (13 atoms): 37 s on 8 vCPUs (AMD EPYC).", "ωB97M-V single point of a molecule in the DFT code, with a search for lower electronic states (13 atoms): 102 s on 8 vCPUs (AMD EPYC).", "rev-vdW-DF2 single points on 2 structures in the DFT code, with a search for lower electronic states (158 atoms): 166 s on 16 vCPUs (AMD EPYC).", "optB88-vdW single points on 2 structures in the DFT code, with a search for lower electronic states (158 atoms): 159 s on 16 vCPUs (AMD EPYC).", "HSE06-D3(BJ) single points on 2 structures in the DFT code, with a search for lower electronic states (158 atoms): 39 s on one H200.", "ωB97M-V single points on 2 structures in the DFT code, with a search for lower electronic states (158 atoms): 77 s on one H200.", "r²SCAN+rVV10 force constants by finite differences in the DFT code, 15 runs (49 to 158 atoms): 84 to 2,623 s each on 16 vCPUs (AMD EPYC, Intel Xeon).", "r²SCAN+rVV10 force constants by finite differences in the DFT code (13 atoms): 467 s on 8 vCPUs (AMD EPYC).", "HSE06-D3(BJ) single point, with a search for lower electronic states (145 atoms): 334 s on 16 vCPUs (AMD EPYC).", "ωB97M-V single point, with a search for lower electronic states (145 atoms): 1,362 s on 16 vCPUs (Intel Xeon)."]}